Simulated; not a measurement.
{"formula": "Na3LiNp2N6", "space_group": "C2/m", "property": "relaxed structure and formation energy", "method": {"name": "r²SCAN", "program": "dft", "known_error": "On compounds of Pa to Cm in our tests, with or without rVV10, it missed over 50 measured formation enthalpies by 0.07 to 0.08 eV per atom and 147 volumes by 2.2% on average. Its competing phases and elements may have used any of our builds."}, "notes": ["A learned potential took the relaxation's first steps, and DFT finished it. No distortion of lower symmetry was looked for, except any that an order of spins or orbitals brings, so the crystal may be unstable against one.", "The values with spin–orbit coupling rest on a further run, with no atom moved. All the others leave it out. With Pa to Cm we haven't tested the coupling's effect on the formation energy against measurement, and it can differ much between functionals and between programs.", "In our tests the cohesive energies of Th to Cm missed by up to 1 eV per atom.", "A label such as Na1 counts that element's sites, in the structure's order.", "The formation energy is relative to bcc Na, bcc Li, α-Np and N₂ molecules.", "Our list of phases has no other structure of this formula, so none was compared.", "Neptunium has no stable isotope, so this crystal is radioactive.", "With spin–orbit coupling a gap in r²SCAN is usually too narrow, so it needn't be nearer the real one than the gap without."], "values": {"formation_energy_eV_per_atom": -0.787, "energy_above_hull_meV_per_atom": 94, "cohesive_energy_eV_per_atom": 4.31, "band_gap_eV": 0.74, "gap_is_direct": false, "least_direct_gap_eV": 0.98, "density_g_per_cm3": 6.48, "volume_Å3_per_atom": 13.54, "magnetic_order": "none", "formation_energy_with_spin_orbit_eV_per_atom": -0.837, "band_gap_with_spin_orbit_eV": 0.46, "least_direct_gap_with_spin_orbit_eV": 0.64, "dimensions_of_bonding": 3, "is_polar": false, "nearest_neighbours_Å": {"Np–N": 1.97, "Li–N": 2.32, "Na–N": 2.45}, "neighbours": {"Na1": "6 N (2 at 2.46 and 4 at 2.67 Å) [NaN₆ octahedron, angles 79 to 101°]", "Na2": "6 N (2 at 2.45, 2 at 2.55 and 2 at 2.77 Å) [NaN₆ octahedron, uneven bonds, angles 74 to 107°]", "Li": "6 N (4 at 2.32 and 2 at 2.62 Å) [LiN₆ octahedron, uneven bonds, angles 76 to 104°]", "Np": "6 N (2 at 1.97, 2 at 2.10 and 2 at 2.31 Å), 1 Li at 3.18 Å, 3 Np (1 at 3.30 and 2 at 3.40 Å) and 6 Na (2 at 3.35, 2 at 3.43 and 2 at 3.44 Å) [NpN₆ octahedron, uneven bonds, angles 75 to 99°]", "N1": "2 Np at 2.10 Å (104° apart), 3 Na (1 at 2.46 and 2 at 2.55 Å) and 1 Li at 2.62 Å", "N2": "2 Np at 1.97 and 2.31 Å, 1 Li at 2.32 Å and 3 Na (1 at 2.45, 1 at 2.67 and 1 at 2.77 Å)"}, "shortest_distances_of_other_pairs_Å": {"Na–Na": 3.02, "Na–Li": 3.34}, "lowest_mixture_of_other_formulas": [{"formula": "NaNpN2", "space_group": "C2/m", "share_of_atoms": 0.556, "formation_energy_eV_per_atom": -1.157, "structure_is_from": "OQMD"}, {"formula": "NaN2", "space_group": "P4/mmm", "share_of_atoms": 0.208, "formation_energy_eV_per_atom": -0.142, "structure_is_from": "OQMD"}, {"formula": "Li3NpN3", "space_group": "Pm-3m", "share_of_atoms": 0.194, "formation_energy_eV_per_atom": -1.077, "structure_is_by_analogy": true}, {"formula": "Na", "share_of_atoms": 0.042}], "energy_above_that_mixture_meV_per_atom": 94}, "structure": {"cell": {"a": 6.071, "b": 9.658, "c": 6.007, "beta": 112.73}, "sites": [["Na", "2a", 0, 0, 0], ["Na", "4g", 0, 0.3439, 0], ["Li", "2d", 0, 0.5, 0.5], ["Np", "4h", 0, 0.1707, 0.5], ["N", "4i", 0.1858, 0, 0.7006], ["N", "8j", 0.2341, 0.311, 0.6881]], "relaxed_in": "r²SCAN", "before_relaxation": {"source": "a calculated one from the Alexandria database", "space_group": "C2/m", "cell": {"a": 5.908, "b": 10.023, "c": 5.975, "beta": 110.38}, "sites": [["Na", "2a", 0, 0, 0], ["Na", "4g", 0, 0.3438, 0], ["Li", "2d", 0, 0.5, 0.5], ["Np", "4h", 0, 0.168, 0.5], ["N", "4i", 0.1872, 0, 0.6935], ["N", "8j", 0.2488, 0.3115, 0.6873]]}}, "notes_on_the_results": {"notes": ["The hull is built from a list of measured and predicted phases of these elements, in the same method. Most of those were relaxed by a learned potential and then loosely by DFT, which in a few left the potential's cell as it was. Where a further search of such a phase's structure and magnetic order ended lower and lowers the hull, that result counts.", "Through its 6 N, each Na shares edges with 6 Na, 2 Li and 4 Np, and corners with 2 Li and 4 Np. Through its 6 N, Li shares edges with 6 Na and 6 Np, and corners with 6 Na. Through its 6 N, Np shares edges with 6 Na, 3 Li and 3 Np, and corners with 6 Na.", "No moments survive from a start with parallel spins.", "The band gap is indirect, from a point near k = (0.6, 0, −0.27) to the zone-boundary point k = (0, 0, 0.5). The least direct gap lies at a point near k = (0.66, 0, −0.36). Here k is in the reciprocal axes of the conventional cell.", "At its size, the gap in r²SCAN is typically 20 to 40% too narrow, by our tests, and can be under half the real one."]}, "run_times": {"relaxation_and_ground_state": ["The learned potential PET-OMat, first guess at the structure, which DFT may not use (12 atoms): 7 s on 4 vCPUs (AMD EPYC).", "r²SCAN single point, 4 runs (12 atoms): from 27 s (84 k-points) to 61 s (240 k-points) on 4 vCPUs (Intel Xeon), summing to 2.9 min.", "r²SCAN single point (12 atoms, 63 k-points, spin-polarised): 18 s on 16 vCPUs (AMD EPYC).", "r²SCAN relaxation (12 atoms, 5×5×5 k-mesh, 13 steps): 38 s on 16 vCPUs (AMD EPYC).", "r²SCAN single point with band energies (12 atoms, 150 k-points, bands at 229 k-points): 24 s on 16 vCPUs (Intel Xeon).", "r²SCAN single point with band energies, 2 runs (12 atoms, 150 k-points): 32 s (bands at 27 k-points) and 35 s (bands at 41 k-points) on 4 vCPUs (Intel Xeon).", "r²SCAN+SOC single point with band energies, 2 runs (12 atoms, 84 k-points): 49 s (bands at 13 k-points) and 5.5 min (with a search for the band edges over many further k-points) on 16 vCPUs (Intel Xeon).", "Together these used 2.3 vCPU-hours."]}}